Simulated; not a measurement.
{"formula": "RbAlF4", "space_group": "I4/mcm", "property": "refractive index and optical absorption", "method": {"name": "r²SCAN by independent particles, moved to HSE06's gap, without excitons, local fields, phonons or spin–orbit coupling", "program": "dft", "known_error": "In our tests on 54 crystals with direct gaps over 1.2 eV, it missed the refractive index measured below the gap by 3% on average, while Abbe numbers were about a quarter too high, and absorption near the edge was often only half the measured."}, "notes": ["The onsets rest on HSE06's gap, which is too narrow in such halides, and leave out excitons, which lower a real edge and so take back part of that error. In our tests on five, that gap lay from 1.5 eV under the measured edge of absorption to 0.3 above it.", "The remaining notes are on the crystal's structure and ground state.", "A real form can lie above another if it is made at high pressure or temperature. DFT can also misrank two forms, as r²SCAN puts rutile above anatase, and hcp Co above bcc.", "The gap of a halide in r²SCAN is typically 25 to 35% too narrow, by our tests."], "values": {"refractive_index_at_long_wavelengths": 1.4, "electronic_permittivity": 1.96, "refractive_index_at_589_nm": 1.4, "refractive_index_at_589_nm_by_polarisation": {"across c": 1.41, "along c": 1.4}, "birefringence_at_long_wavelengths": 0.004, "birefringence_at_589_nm": 0.004, "abbe_number": 130, "onset_of_direct_absorption_at_1_per_μm_eV": 9.64, "onset_above_band_gap_eV": 0.24, "onset_of_direct_absorption_at_10_per_μm_eV": 10.68, "direct_absorption_at_589_nm_per_μm": 0, "efficiency_of_an_ideal_solar_cell_0.5_μm_thick_by_direct_absorption_percent": 0.0}, "structure": {"cell": {"a": 11.682, "c": 12.531}, "sites": [["Rb", "4a", 0, 0, 0.25], ["Rb", "16l", 0.1595, 0.6595, 0.1864], ["Al", "4d", 0, 0.5, 0], ["Al", "16k", 0.0767, 0.2077, 0], ["F", "8g", 0, 0.5, 0.1395], ["F", "8h", 0.2808, 0.7808, 0], ["F", "16k", 0.0013, 0.6558, 0], ["F", "16k", 0.0665, 0.8578, 0], ["F", "32m", 0.0795, 0.2091, 0.1404]], "relaxed_in": "r²SCAN", "starting_structure": "a measured one from the Crystallography Open Database"}, "ground_state": {"method": "r²SCAN", "program": "dft", "energy_above_hull_meV_per_atom": 6, "magnetic_order": "none"}, "notes_on_the_results": {"notes": ["Every transition is moved up by 1.33 eV, which makes the least direct gap 9.41 eV, as in HSE06. That is also its band gap, to within 0.02 eV.", "The transition across r²SCAN's least direct gap, at Γ, is forbidden or nearly so: its Kane energy 2|p|²/m is under 0.01 eV. The first transition at that point whose mean Kane energy is 1 eV or more lies 0.20 eV higher.", "Some polarisation reaches 1 per μm at 9.62 eV, and at 10.04 eV all of them do, a spread of 0.42 eV. By axis, it is first reached at 9.62 eV across c and 10.04 eV along c.", "Up to 16 eV, the mean ε₂, smoothed by 0.1 eV, has a peak of 1.4 at 13.4 eV.", "The remaining notes are on the crystal's structure and ground state.", "The crystal's relaxation began in space group I-4c2 with 60 atoms in the primitive cell, and ended within 0.03 Å of the higher symmetry of space group I4/mcm.", "The crystal lies 6 meV per atom above another structure of this formula, a measured one (COD 1000455) in space group P4/mbm."]}, "run_times": {"this_property": ["HSE06 single point with band energies (60 atoms, 2×2×2 k-mesh, bands at 1 k-point): 26 s on 32 vCPUs (Intel Xeon).", "r²SCAN single point with independent-particle optics (60 atoms, 3×3×3 k-mesh, 419 bands, k·p interpolation between the k-points): 40 s on 16 vCPUs (AMD EPYC).", "r²SCAN single point with independent-particle optics (60 atoms, 3×3×3 k-mesh, 1 k-point for the optics, 145 empty bands): 28 s on 16 vCPUs (Intel Xeon).", "Together these used 32 vCPU-minutes."]}}